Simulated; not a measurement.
{"series": "A film of wurtzite Al₀.₆₇Sc₀.₃₃N (0001), at the polar bulk's lattice, between Ru(0001) electrodes", "what_changes": "the film's thickness", "about": "These values are gathered from the members' own records, and the series may have further members that aren't given here. A pair of members is compared in the methods that have both. The methods disagree on it if two put it in opposite orders, each by more than any stated margin, and it's otherwise too close to tell if one is within that margin. Signs are counted likewise. A percentage is null where the mean size is within the margin. Agreement between methods doesn't show that they're right.", "quantities": [{"quantity": "the electron barrier at the top electrode, with the polarisation pointing towards it, with HSE06's band edges, in eV", "methods_and_checks": ["Each is a shorted, periodic stack at 0 K, relaxed in r²SCAN+rVV10 in VASP from one domain, with interfaces that the learned potential PET-MAD proposed. The other methods are single points on that structure. The electrodes are strained onto the film, by amounts and in cells that can differ between members. An alloy is one ordered arrangement. A stack with an electrode of pure Fe, Co or Ni has collinear spin, and any other has no spin, even if it's magnetic. A barrier is the distance from the Fermi level to the film's band edge, extrapolated to its outermost cations along the straight line of the electrostatic potential at its middle's atoms, whose slope is the field. In a polar (001) fluorite that line is fitted with a tail from each face, which falls to 31% a plane, so its field is the one that the middle would have without the faces' distortions. The values with HSE06's edges are r²SCAN+rVV10's, moved by HSE06's shift of the edge in the film's bulk, so for one bulk their changes are r²SCAN+rVV10's own. These ideal interfaces miss our marks against measured ones, which are rough, oxidised and full of defects. Our 52 barriers with HSE06's edges are a mean of 0.6 eV (28%) off, counting three that we couldn't calculate as wholly wrong, and their changes between electrodes 0.47 eV (94%), with 71% of signs right. In GaN the Fermi level always came out too near the valence band, by up to 1.2 eV. In our own tests, HSE06 in the whole stack differed from its edges alone by a mean of 0.15 eV, and by up to 0.7 (25%). An electrode twice as thick moved two stacks' barriers by up to 0.07 eV (3%), and Quantum ESPRESSO matched VASP's PBEsol barriers to a mean of 0.01 eV (under 1%). Faces of nearly the same energy can have very different barriers, and the search can miss a lower one. Between HfO₂, Hf₀.₅Zr₀.₅O₂ and ZrO₂ on one electrode, beyond the usual shift between those films, 30% of the barriers differed by over 0.25 eV (14% of their mean), and the worst by 2.5 eV, which can reverse the change on switching. So such a difference may come from the face that was found, and not from the film or electrode."], "members": [{"member": "6 cation planes", "note": "It has doubts on its thinness.", "HSE06's edges on r²SCAN+rVV10's line-up": 2.11}, {"member": "8 cation planes", "HSE06's edges on r²SCAN+rVV10's line-up": 2.08}, {"member": "10 cation planes", "HSE06's edges on r²SCAN+rVV10's line-up": 2.09}]}, {"quantity": "the electron barrier at the top electrode, with the polarisation pointing towards it, in eV", "methods_and_checks": ["Each is a shorted, periodic stack at 0 K, relaxed in r²SCAN+rVV10 in VASP from one domain, with interfaces that the learned potential PET-MAD proposed. The other methods are single points on that structure. The electrodes are strained onto the film, by amounts and in cells that can differ between members. An alloy is one ordered arrangement. A stack with an electrode of pure Fe, Co or Ni has collinear spin, and any other has no spin, even if it's magnetic. A barrier is the distance from the Fermi level to the film's band edge, extrapolated to its outermost cations along the straight line of the electrostatic potential at its middle's atoms, whose slope is the field. In a polar (001) fluorite that line is fitted with a tail from each face, which falls to 31% a plane, so its field is the one that the middle would have without the faces' distortions. These ideal interfaces miss our marks against measured ones, which are rough, oxidised and full of defects. Our 52 barriers with HSE06's edges are a mean of 0.6 eV (28%) off, counting three that we couldn't calculate as wholly wrong, and their changes between electrodes 0.47 eV (94%), with 71% of signs right. In GaN the Fermi level always came out too near the valence band, by up to 1.2 eV. In our own tests, HSE06 in the whole stack differed from its edges alone by a mean of 0.15 eV, and by up to 0.7 (25%). An electrode twice as thick moved two stacks' barriers by up to 0.07 eV (3%), and Quantum ESPRESSO matched VASP's PBEsol barriers to a mean of 0.01 eV (under 1%). Faces of nearly the same energy can have very different barriers, and the search can miss a lower one. Between HfO₂, Hf₀.₅Zr₀.₅O₂ and ZrO₂ on one electrode, beyond the usual shift between those films, 30% of the barriers differed by over 0.25 eV (14% of their mean), and the worst by 2.5 eV, which can reverse the change on switching. So such a difference may come from the face that was found, and not from the film or electrode."], "members": [{"member": "6 cation planes", "note": "It has doubts on its thinness.", "r²SCAN+rVV10": 1.78, "PBEsol": 1.48, "LDA": 1.43, "RPBE": 1.58, "TASK": 2.18}, {"member": "8 cation planes", "r²SCAN+rVV10": 1.74, "PBEsol": 1.46, "LDA": 1.41, "RPBE": 1.56, "TASK": 2.14}, {"member": "10 cation planes", "r²SCAN+rVV10": 1.75, "PBEsol": 1.47, "LDA": 1.41, "RPBE": 1.57, "TASK": 2.15}], "agreement": {"margin": 0.05, "all methods": {"on_each_member's_sign": {"agree": 3, "disagree": 0}, "on_each_pair's_order": {"agree": 0, "disagree": 0, "too_close_to_tell": 3}}, "PBEsol against r²SCAN+rVV10": {"on_each_member's_sign": {"agree": 3, "disagree": 0}, "on_each_pair's_order": {"agree": 0, "disagree": 0, "too_close_to_tell": 3}, "mean_difference": -0.287, "mean_absolute_difference_as_percent_of_the_mean_size": 16.3, "mean_absolute_difference_in_changes_between_members_as_percent_of_their_mean_size": null}, "LDA against r²SCAN+rVV10": {"on_each_member's_sign": {"agree": 3, "disagree": 0}, "on_each_pair's_order": {"agree": 0, "disagree": 0, "too_close_to_tell": 3}, "mean_difference": -0.34, "mean_absolute_difference_as_percent_of_the_mean_size": 19.4, "mean_absolute_difference_in_changes_between_members_as_percent_of_their_mean_size": null}, "RPBE against r²SCAN+rVV10": {"on_each_member's_sign": {"agree": 3, "disagree": 0}, "on_each_pair's_order": {"agree": 0, "disagree": 0, "too_close_to_tell": 3}, "mean_difference": -0.187, "mean_absolute_difference_as_percent_of_the_mean_size": 10.6, "mean_absolute_difference_in_changes_between_members_as_percent_of_their_mean_size": null}, "TASK against r²SCAN+rVV10": {"on_each_member's_sign": {"agree": 3, "disagree": 0}, "on_each_pair's_order": {"agree": 0, "disagree": 0, "too_close_to_tell": 3}, "mean_difference": 0.4, "mean_absolute_difference_as_percent_of_the_mean_size": 22.8, "mean_absolute_difference_in_changes_between_members_as_percent_of_their_mean_size": null}}}, {"quantity": "the electron barrier at the top electrode, with the polarisation pointing away from it, with HSE06's band edges, in eV", "methods_and_checks": ["Each is a shorted, periodic stack at 0 K, relaxed in r²SCAN+rVV10 in VASP from one domain, with interfaces that the learned potential PET-MAD proposed. The other methods are single points on that structure. The electrodes are strained onto the film, by amounts and in cells that can differ between members. An alloy is one ordered arrangement. A stack with an electrode of pure Fe, Co or Ni has collinear spin, and any other has no spin, even if it's magnetic. A barrier is the distance from the Fermi level to the film's band edge, extrapolated to its outermost cations along the straight line of the electrostatic potential at its middle's atoms, whose slope is the field. In a polar (001) fluorite that line is fitted with a tail from each face, which falls to 31% a plane, so its field is the one that the middle would have without the faces' distortions. The values with HSE06's edges are r²SCAN+rVV10's, moved by HSE06's shift of the edge in the film's bulk, so for one bulk their changes are r²SCAN+rVV10's own. These ideal interfaces miss our marks against measured ones, which are rough, oxidised and full of defects. Our 52 barriers with HSE06's edges are a mean of 0.6 eV (28%) off, counting three that we couldn't calculate as wholly wrong, and their changes between electrodes 0.47 eV (94%), with 71% of signs right. In GaN the Fermi level always came out too near the valence band, by up to 1.2 eV. In our own tests, HSE06 in the whole stack differed from its edges alone by a mean of 0.15 eV, and by up to 0.7 (25%). An electrode twice as thick moved two stacks' barriers by up to 0.07 eV (3%), and Quantum ESPRESSO matched VASP's PBEsol barriers to a mean of 0.01 eV (under 1%). Faces of nearly the same energy can have very different barriers, and the search can miss a lower one. Between HfO₂, Hf₀.₅Zr₀.₅O₂ and ZrO₂ on one electrode, beyond the usual shift between those films, 30% of the barriers differed by over 0.25 eV (14% of their mean), and the worst by 2.5 eV, which can reverse the change on switching. So such a difference may come from the face that was found, and not from the film or electrode."], "members": [{"member": "6 cation planes", "note": "It has doubts on its thinness.", "HSE06's edges on r²SCAN+rVV10's line-up": 1.61}, {"member": "8 cation planes", "HSE06's edges on r²SCAN+rVV10's line-up": 1.79}, {"member": "10 cation planes", "HSE06's edges on r²SCAN+rVV10's line-up": 1.77}]}, {"quantity": "the electron barrier at the top electrode, with the polarisation pointing away from it, in eV", "methods_and_checks": ["Each is a shorted, periodic stack at 0 K, relaxed in r²SCAN+rVV10 in VASP from one domain, with interfaces that the learned potential PET-MAD proposed. The other methods are single points on that structure. The electrodes are strained onto the film, by amounts and in cells that can differ between members. An alloy is one ordered arrangement. A stack with an electrode of pure Fe, Co or Ni has collinear spin, and any other has no spin, even if it's magnetic. A barrier is the distance from the Fermi level to the film's band edge, extrapolated to its outermost cations along the straight line of the electrostatic potential at its middle's atoms, whose slope is the field. In a polar (001) fluorite that line is fitted with a tail from each face, which falls to 31% a plane, so its field is the one that the middle would have without the faces' distortions. These ideal interfaces miss our marks against measured ones, which are rough, oxidised and full of defects. Our 52 barriers with HSE06's edges are a mean of 0.6 eV (28%) off, counting three that we couldn't calculate as wholly wrong, and their changes between electrodes 0.47 eV (94%), with 71% of signs right. In GaN the Fermi level always came out too near the valence band, by up to 1.2 eV. In our own tests, HSE06 in the whole stack differed from its edges alone by a mean of 0.15 eV, and by up to 0.7 (25%). An electrode twice as thick moved two stacks' barriers by up to 0.07 eV (3%), and Quantum ESPRESSO matched VASP's PBEsol barriers to a mean of 0.01 eV (under 1%). Faces of nearly the same energy can have very different barriers, and the search can miss a lower one. Between HfO₂, Hf₀.₅Zr₀.₅O₂ and ZrO₂ on one electrode, beyond the usual shift between those films, 30% of the barriers differed by over 0.25 eV (14% of their mean), and the worst by 2.5 eV, which can reverse the change on switching. So such a difference may come from the face that was found, and not from the film or electrode."], "members": [{"member": "6 cation planes", "note": "It has doubts on its thinness.", "r²SCAN+rVV10": 1.28, "PBEsol": 0.99, "LDA": 0.96, "RPBE": 1.1, "TASK": 1.67}, {"member": "8 cation planes", "r²SCAN+rVV10": 1.45, "PBEsol": 1.16, "LDA": 1.12, "RPBE": 1.27, "TASK": 1.85}, {"member": "10 cation planes", "r²SCAN+rVV10": 1.43, "PBEsol": 1.15, "LDA": 1.11, "RPBE": 1.25, "TASK": 1.83}], "agreement": {"margin": 0.05, "all methods": {"on_each_member's_sign": {"agree": 3, "disagree": 0}, "on_each_pair's_order": {"agree": 2, "disagree": 0, "too_close_to_tell": 1}}, "PBEsol against r²SCAN+rVV10": {"on_each_member's_sign": {"agree": 3, "disagree": 0}, "on_each_pair's_order": {"agree": 2, "disagree": 0, "too_close_to_tell": 1}, "mean_difference": -0.287, "mean_absolute_difference_as_percent_of_the_mean_size": 20.7, "mean_absolute_difference_in_changes_between_members_as_percent_of_their_mean_size": 5.9}, "LDA against r²SCAN+rVV10": {"on_each_member's_sign": {"agree": 3, "disagree": 0}, "on_each_pair's_order": {"agree": 2, "disagree": 0, "too_close_to_tell": 1}, "mean_difference": -0.323, "mean_absolute_difference_as_percent_of_the_mean_size": 23.3, "mean_absolute_difference_in_changes_between_members_as_percent_of_their_mean_size": 5.9}, "RPBE against r²SCAN+rVV10": {"on_each_member's_sign": {"agree": 3, "disagree": 0}, "on_each_pair's_order": {"agree": 2, "disagree": 0, "too_close_to_tell": 1}, "mean_difference": -0.18, "mean_absolute_difference_as_percent_of_the_mean_size": 13.0, "mean_absolute_difference_in_changes_between_members_as_percent_of_their_mean_size": 0.0}, "TASK against r²SCAN+rVV10": {"on_each_member's_sign": {"agree": 3, "disagree": 0}, "on_each_pair's_order": {"agree": 2, "disagree": 0, "too_close_to_tell": 1}, "mean_difference": 0.397, "mean_absolute_difference_as_percent_of_the_mean_size": 28.6, "mean_absolute_difference_in_changes_between_members_as_percent_of_their_mean_size": 5.9}}}, {"quantity": "the upward polarisation in the film's middle, as a share of the bulk's at the same strain, after relaxing from the upward state", "methods_and_checks": ["Each is a shorted, periodic stack at 0 K, relaxed in r²SCAN+rVV10 in VASP from one domain, with interfaces that the learned potential PET-MAD proposed. The other methods are single points on that structure. The electrodes are strained onto the film, by amounts and in cells that can differ between members. An alloy is one ordered arrangement. A stack with an electrode of pure Fe, Co or Ni has collinear spin, and any other has no spin, even if it's magnetic. The barriers' changes on switching also miss our mark. Eight are a mean of 0.7 eV (130%) from measured ones, which is worse than guessing no change. SrRuO₃'s screening length on BaTiO₃ is 2.1 and 3.4 times two measured ones. An electrode twice as thick moved two stacks' changes by 0.05 eV (14 and 10%). Faces of nearly the same energy can have very different barriers, and the search can miss a lower one. Between HfO₂, Hf₀.₅Zr₀.₅O₂ and ZrO₂ on one electrode, beyond the usual shift between those films, 30% of the barriers differed by over 0.25 eV (14% of their mean), and the worst by 2.5 eV, which can reverse the change on switching. So such a difference may come from the face that was found, and not from the film or electrode."], "members": [{"member": "6 cation planes", "note": "It has doubts on its thinness.", "r²SCAN+rVV10": 1.02}, {"member": "8 cation planes", "r²SCAN+rVV10": 1.02}, {"member": "10 cation planes", "r²SCAN+rVV10": 1.02}]}, {"quantity": "the top electrode's electron barrier with the polarisation pointing away from it, less that with it pointing towards it, in eV", "methods_and_checks": ["Each is a shorted, periodic stack at 0 K, relaxed in r²SCAN+rVV10 in VASP from one domain, with interfaces that the learned potential PET-MAD proposed. The other methods are single points on that structure. The electrodes are strained onto the film, by amounts and in cells that can differ between members. An alloy is one ordered arrangement. A stack with an electrode of pure Fe, Co or Ni has collinear spin, and any other has no spin, even if it's magnetic. A barrier is the distance from the Fermi level to the film's band edge, extrapolated to its outermost cations along the straight line of the electrostatic potential at its middle's atoms, whose slope is the field. In a polar (001) fluorite that line is fitted with a tail from each face, which falls to 31% a plane, so its field is the one that the middle would have without the faces' distortions. A cubic electrode on a perovskite starts from one registry in both polarities, and otherwise each polarity has its own lowest interfaces. A change in their bonding can outweigh the imperfect screening, and reverse the sign. The barriers' changes on switching also miss our mark. Eight are a mean of 0.7 eV (130%) from measured ones, which is worse than guessing no change. SrRuO₃'s screening length on BaTiO₃ is 2.1 and 3.4 times two measured ones. An electrode twice as thick moved two stacks' changes by 0.05 eV (14 and 10%). Faces of nearly the same energy can have very different barriers, and the search can miss a lower one. Between HfO₂, Hf₀.₅Zr₀.₅O₂ and ZrO₂ on one electrode, beyond the usual shift between those films, 30% of the barriers differed by over 0.25 eV (14% of their mean), and the worst by 2.5 eV, which can reverse the change on switching. So such a difference may come from the face that was found, and not from the film or electrode."]}, {"quantity": "the top electrode's effective screening length, in Å", "methods_and_checks": ["Each is a shorted, periodic stack at 0 K, relaxed in r²SCAN+rVV10 in VASP from one domain, with interfaces that the learned potential PET-MAD proposed. The other methods are single points on that structure. The electrodes are strained onto the film, by amounts and in cells that can differ between members. An alloy is one ordered arrangement. A stack with an electrode of pure Fe, Co or Ni has collinear spin, and any other has no spin, even if it's magnetic. A barrier is the distance from the Fermi level to the film's band edge, extrapolated to its outermost cations along the straight line of the electrostatic potential at its middle's atoms, whose slope is the field. In a polar (001) fluorite that line is fitted with a tail from each face, which falls to 31% a plane, so its field is the one that the middle would have without the faces' distortions. The effective screening length is ε₀ times the barrier's change on switching, over the displacement field's. A cubic electrode on a perovskite starts from one registry in both polarities, and otherwise each polarity has its own lowest interfaces. A change in their bonding can outweigh the imperfect screening, and reverse the sign. The barriers' changes on switching also miss our mark. Eight are a mean of 0.7 eV (130%) from measured ones, which is worse than guessing no change. SrRuO₃'s screening length on BaTiO₃ is 2.1 and 3.4 times two measured ones. An electrode twice as thick moved two stacks' changes by 0.05 eV (14 and 10%). Faces of nearly the same energy can have very different barriers, and the search can miss a lower one. Between HfO₂, Hf₀.₅Zr₀.₅O₂ and ZrO₂ on one electrode, beyond the usual shift between those films, 30% of the barriers differed by over 0.25 eV (14% of their mean), and the worst by 2.5 eV, which can reverse the change on switching. So such a difference may come from the face that was found, and not from the film or electrode."]}, {"quantity": "the field along the polarisation, in MV/cm", "methods_and_checks": ["Each is a shorted, periodic stack at 0 K, relaxed in r²SCAN+rVV10 in VASP from one domain, with interfaces that the learned potential PET-MAD proposed. The other methods are single points on that structure. The electrodes are strained onto the film, by amounts and in cells that can differ between members. An alloy is one ordered arrangement. A stack with an electrode of pure Fe, Co or Ni has collinear spin, and any other has no spin, even if it's magnetic. A barrier is the distance from the Fermi level to the film's band edge, extrapolated to its outermost cations along the straight line of the electrostatic potential at its middle's atoms, whose slope is the field. In a polar (001) fluorite that line is fitted with a tail from each face, which falls to 31% a plane, so its field is the one that the middle would have without the faces' distortions. A cubic electrode on a perovskite starts from one registry in both polarities, and otherwise each polarity has its own lowest interfaces. A change in their bonding can outweigh the imperfect screening, and reverse the sign. The barriers' changes on switching also miss our mark. Eight are a mean of 0.7 eV (130%) from measured ones, which is worse than guessing no change. SrRuO₃'s screening length on BaTiO₃ is 2.1 and 3.4 times two measured ones. An electrode twice as thick moved two stacks' changes by 0.05 eV (14 and 10%). Faces of nearly the same energy can have very different barriers, and the search can miss a lower one. Between HfO₂, Hf₀.₅Zr₀.₅O₂ and ZrO₂ on one electrode, beyond the usual shift between those films, 30% of the barriers differed by over 0.25 eV (14% of their mean), and the worst by 2.5 eV, which can reverse the change on switching. So such a difference may come from the face that was found, and not from the film or electrode."]}]}